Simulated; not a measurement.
{"property": "capture of carriers at a defect's level", "host": "wurtzite GaN", "formula": "GaN", "space_group": "P6_3mc", "defect": "Mn on a site of Ga next to an interstitial Ga", "symbol": "Mn_Ga–Ga_i", "level": "(+2/+1)", "series": ["Capture at the levels of Mn_Ga–Ga_i in wurtzite GaN", "Capture at the (+2/+1) level of Mn_Ga in wurtzite GaN, alone and with a neighbouring defect", "Capture at the (+2/+1) level of Ga_i in wurtzite GaN, alone and with a neighbouring defect"], "method": "Every value is calculated by DFT, and not measured, in our plane-wave PAW DFT code. Each is under its method's name: the screened hybrid HSE06; DD-r²SCAN, which is r²SCAN with a share of 1/ε∞ = 0.184 of unscreened exact exchange; the middle-range hybrid HISS; or plain r²SCAN, whose gap is too narrow. The cell has 156 sites, on r²SCAN's lattice, with one mean-value k-point and smooth cutoffs centred on 480 eV (HSE06 and HISS) and 510 eV (DD-r²SCAN and r²SCAN). Each charge's start came from a search of many sites, shapes and spins in r²SCAN and HSE06, on an earlier build. HSE06 relaxed those starts. To find two states that a downhill path joins, one charge's structure is then given the other charge and relaxed. Each method relaxed both states at those spins, and followed each along the line through the minima, with closed shells kept unpolarised. Lower electronic states were searched for at both minima's structures, and not at the other points. The points take a looser SCF tolerance than the default, which moved a test's energy by under 0.2 meV. Where the carrier leaves its orbital on the defect, the difference of the two curves is extended as a straight line. Levels have Kumagai and Oba's correction (Phys. Rev. B 89, 195205), and count from that method's own band edges. The ions beyond the cell are added, as a second vibration that a point charge displaces, to the relaxation energies, Huang–Rhys factors, light, barriers and cross-sections. Cross-sections follow Alkauskas, Yan and Van de Walle (Phys. Rev. B 90, 075202), on each method's anharmonic curves. All take HSE06's electron–phonon coupling with the bands within 26 meV of the edge, uncorrected for the cell's charge, and a point charge's Sommerfeld factor at HSE06's harmonic mean mass. That analysis is by our own code. There is no spin–orbit coupling, dispersion term, vibrational entropy or narrowing of the gap by vibrations.", "lab_check": {"result": "This kind missed most of the marks that were set before it was compared with measurements. Only its levels passed. The figures are HSE06's, mostly for Si, Ge and GaN, and no gate oxide or silicon nitride was checked.", "levels": "Passed in HSE06 and DD-r²SCAN, and missed in the other two. 55 of 57 were found, and missed by 0.13 eV on average (10% of the gap), and by up to 0.67. DD-r²SCAN's missed by 0.13, HISS's by 0.18 and r²SCAN's by 0.28. Differences within a host missed by 0.14 eV, which is 90% of their mean size, though those over 0.2 eV had the right sign in 93% of pairs. The only three in oxides (Ga₂O₃ and ZnO) were all about 0.4 eV too shallow (34 to 71% of their depth). HSE06's gaps of GaN and AlN are 8% too narrow, and the other hybrids' 5 to 16% too wide. Oxides' gaps may be further off.", "relaxation_energies": "Missed. 20 were too large by 0.17 eV on average (53% of the measured mean), as an offset and not a factor, and the other hybrids' were larger still. In GaN about 0.07 eV of that comes from how the measured ones are defined. Changes within a host were good to 28%, and those over 0.1 eV had the right sign in 96% of pairs. Ten phonon energies were 37% too low, largely as they leave out the ions beyond the cell.", "light": "Missed. All 16 energies were too low, by 0.45 eV on average (17%; DD-r²SCAN's missed by 12% and HISS's by 11%) and by up to 1.3 in ZnO, though changes over 0.2 eV within a host all had the right sign. Ten widths in GaN were within 11% on average, but their order was unreliable.", "cross_sections": "Missed badly. 30 of 44 got a value. The 16 that release under three times their relaxation energy were off by a median factor of 10, and by up to 10⁵. The other 14 were off by a median factor of about 6,000, and by up to 10¹⁰ or more, nearly all too low, as were all 7 at attractive centres.", "barriers": "Missed. The cross-sections' own had a value for only 11, which missed by 0.02 eV on average, or as much as their size. Of the 16 classical barriers on the curves, 8 were under 0.1 eV, and the rest were 0.12 to 2.3 eV. So a high barrier or a small cross-section here doesn't show that the real capture is slow."}, "known_error": "A random sample, of 69 levels of 25 defects, was repeated in HSE06 in a cell about twice as large, at one k-point. In gaps over 2 eV the levels moved by 0.3% of the gap on average, the relaxation energies by 1.5% of their mean and the barriers by 5% of theirs. In narrower gaps those were 1.3%, 7% and 27%, the last mostly in a few cases. Cross-sections typically moved under twofold, but at worst by over 10⁵ (in Ge). By the later, fuller set of those repeats, about one in nine distances between the minima, and one in seven Huang–Rhys factors, moved by 10% or more. Searching 26 crossings in all coordinates changed their barriers by about 20% of their mean, and lowered 5 by over 0.1 eV. In a small cell, VASP's HSE06 repeated 172 sums of the two relaxation energies to 0.3% of their mean in the wider gaps, and to 0.5% in the narrower. In one more it ended in another electronic state, and was 55% higher. A barrier that rests on an extended curve is rough. Searching 61 defects again, with three times the random moves, found a lower state at 7 of their 183 stable charges (4%).", "definitions": "Q is the mass-weighted distance along the straight line from the higher charge's minimum (x = 0) to the lower's (x = 1). A charge's relaxation energy is its energy at the other's structure above its own minimum. Its phonon energy is from the cell's curvature along Q about that minimum, and its Huang–Rhys factor counts the phonons in its relaxation. A barrier on the curves is the least classical energy at which the two states meet, with the carrier at its band's edge. Tunnelling or a crossing off the line can make a real activation energy far lower, and a repulsive centre's field adds to it. Marcus's is (released − λ)²/4λ, for the mean relaxation energy λ, where the two are within twofold. A capture is inverted if it releases more than the final charge's relaxation energy. Light's energies are vertical ones, between the level and that band's edge. They're given where they lie in the gap and both charges keep the carrier on the defect, and don't show that it glows. A width is at half height, for a Gaussian. It takes one vibration along the line for all those in the cell, and so is narrower than they would give wherever soft and stiff ones both take part. A cross-section is for direct capture by many phonons alone, into one final structure, and is the coefficient over √(3kT/m), with the density-of-states mass. It leaves out capture through excited or hydrogen-like states, other vibrations, Auger capture and light, so a real one can be far larger. The carrier is taken to be in its band, though many oxides trap holes by themselves. A host's atom between the sites, with an empty site beside it, has sometimes just swung aside by about 1 Å, with its bonds whole. A small v is a vacancy.", "notes_with_values_in_HSE06_unless_they_name_another_method": ["Some of these results are doubtful; see the notes after them."], "band_gap_eV": {"HSE06": 3.21, "DD-r²SCAN": 3.69, "HISS": 4.06, "r²SCAN": 2.36}, "level_above_valence_band_eV": {"HSE06": 2.64, "DD-r²SCAN": 2.89, "HISS": 3.08, "r²SCAN": 1.81}, "distance_between_the_minima_u½Å": {"HSE06": 6.5, "DD-r²SCAN": 6.71, "HISS": 6.7, "r²SCAN": 6.37}, "longest_move_of_an_atom_Å": {"HSE06": 0.63, "DD-r²SCAN": 0.65, "HISS": 0.66, "r²SCAN": 0.62}, "part_of_each_relaxation_energy_from_ions_beyond_the_cell_eV": 0.14, "states": [{"charge": 2, "net_spin_μB": 5, "structure_in_HSE06": "One Mn lies between the sites, with 6 N at 2.03 to 2.50 Å and 6 Ga at 2.38 to 2.55 Å. Only an atom's twelve nearest neighbours are counted, and others may be as near as the last.", "relaxation_energy_eV": {"HSE06": 1.81, "DD-r²SCAN": 1.88, "HISS": 2.0, "r²SCAN": 1.56}, "phonon_energy_meV": {"HSE06": 27, "DD-r²SCAN": 27, "HISS": 27, "r²SCAN": 26}, "Huang_Rhys_factor": {"HSE06": 64.0, "DD-r²SCAN": 66.0, "HISS": 70.0, "r²SCAN": 56.0}}, {"charge": 1, "net_spin_μB": 4, "structure_in_HSE06": "One Mn lies between the sites, with 4 N at 1.91 to 2.49 Å and 5 Ga at 2.19 to 2.54 Å. Of the host's other atoms, these have drawn apart: N–Ga from 1.95 to 2.58 Å and N–Ga from 1.95 to 2.57 Å.", "relaxation_is_a_rough_one_from_an_extended_curve_in": "HSE06, DD-r²SCAN and r²SCAN", "relaxation_energy_eV": {"HSE06": 1.61, "DD-r²SCAN": 1.8, "HISS": 0.98, "r²SCAN": 1.51}, "phonon_energy_meV": {"HSE06": 26, "DD-r²SCAN": 26, "HISS": 26, "r²SCAN": 26}, "Huang_Rhys_factor": {"HSE06": 59.0, "DD-r²SCAN": 65.0, "HISS": 33.0, "r²SCAN": 55.0}}], "electron_capture": {"reaction": "Mn_Ga–Ga_i(+2) + e⁻ → Mn_Ga–Ga_i(+1)", "centre": "attractive", "energy_released_eV": {"HSE06": 0.58, "DD-r²SCAN": 0.8, "HISS": 0.98, "r²SCAN": 0.56}, "barrier_rests_on_an_extended_curve_in": "HSE06, DD-r²SCAN, HISS and r²SCAN", "barrier_on_the_curves_eV": {"HSE06": "0.2 to 0.3, by where the extension begins", "DD-r²SCAN": "0.2 to 0.3, by where the extension begins", "HISS": "0.1 to 0.2, by where the extension begins", "r²SCAN": "0.2 to 0.3, by where the extension begins"}, "Marcus's_barrier_eV": {"HSE06": 0.19, "DD-r²SCAN": 0.15, "r²SCAN": 0.15}, "absorbed_light_that_frees_the_carrier_eV": {"HSE06": 2.39, "DD-r²SCAN": 2.68, "HISS": 2.98, "r²SCAN": 2.12}, "no_cross_section": "The curves give none."}, "hole_capture": {"reaction": "Mn_Ga–Ga_i(+1) + h⁺ → Mn_Ga–Ga_i(+2)", "centre": "repulsive", "energy_released_eV": {"HSE06": 2.64, "DD-r²SCAN": 2.89, "HISS": 3.08, "r²SCAN": 1.81}, "barrier_on_the_curves_eV": {"r²SCAN": 0.03}, "Marcus's_barrier_eV": {"HSE06": 0.12, "DD-r²SCAN": 0.15, "r²SCAN": 0.01}, "emitted_light_eV": {"HSE06": 0.83, "DD-r²SCAN": 1.01, "HISS": 1.08, "r²SCAN": 0.25}, "its_width_at_0_K_eV": {"HSE06": 0.4, "DD-r²SCAN": 0.39, "HISS": 0.41}, "doubts_on_the_cross_section": "The coupling along the line is very weak, as it is where symmetry forbids it, so other vibrations, or a band just past the edge, may carry the capture. In r²SCAN the curves cross close to the minimum at which the coupling was taken, where a coupling that is linear in the move vanishes, so the cross-section may be off tenfold or more, mostly by being too small.", "direct_multiphonon_cross_section_at_300_K_cm²": {"HSE06": 1.8e-22, "DD-r²SCAN": 8.7e-24, "HISS": 4.3e-24, "r²SCAN": 2.2e-20}, "its_range_among_the_hybrids_in_decades": 1.6, "in_HSE06": {"coupling_eV_per_u½Å": 0.0034, "coupling_taken_at": "Mn_Ga–Ga_i(+1)", "Sommerfeld_factor_at_300_K": 0.0056, "coefficient_at_300_K_cm³_per_s": 1.8e-15, "cross_section_cm²": {"150 K": 7.8e-24, "450 K": 1.3e-21}, "its_activation_energy_near_300_K_eV": 0.13}}, "agreement_between_methods": {"the_level_lies": {"in the gap's upper half": "HSE06, DD-r²SCAN, HISS and r²SCAN"}, "the_electron's_capture_is": {"not inverted": "HSE06, DD-r²SCAN, HISS and r²SCAN"}, "the_hole's_capture_is": {"inverted": "HSE06, DD-r²SCAN, HISS and r²SCAN"}, "range_of_λ_among_the_hybrids_as_percent_of_its_mean": 21}, "atoms_in_HSE06": {"orbital_that_takes_the_carrier": "By Löwdin's projections at x = 0.5 and one k-point, which can make like atoms differ, it has 47% on Mn1 (mostly d), 11% on Ga4 (mostly p), 8% on N2 (mostly p) and 8% on N3 (mostly p), and 3% on the half of the atoms that is furthest from the defect.", "bonds_and_near_distances_that_change_most_Å_from_+2_to_+1": ["N6–Mn1 2.498 → 3.099", "N4–Mn1 2.494 → 3.095", "N3–Ga4 2.052 → 2.578", "N2–Ga4 2.052 → 2.566", "Ga2–Mn1 2.382 → 2.812", "Ga4–Mn1 2.545 → 2.190"], "columns": "atom | place at x = 0, in Å from the defect's middle | move to x = 1, in Å | moments at x = 0 and 1, in μB | Bader charges likewise", "nearest_atoms": ["Mn1 | 0.00 0.00 0.00 | -0.40 -0.23 0.44 | 4.11 3.53 | 1.21 0.91", "N1 | 1.60 0.92 0.86 | -0.05 -0.03 -0.01 | 0.12 0.07 | -1.69 -1.70", "N2 | -1.60 0.92 0.86 | 0.00 0.31 -0.13 | 0.12 0.06 | -1.69 -1.65", "N3 | 0.00 -1.84 0.86 | 0.28 -0.15 -0.13 | 0.12 0.06 | -1.69 -1.65", "Ga1 | -1.75 1.01 -1.25 | 0.11 0.07 0.00 | 0.04 0.03 | 1.62 1.64", "Ga2 | 1.76 1.01 -1.25 | -0.14 -0.08 0.10 | 0.04 0.01 | 1.62 1.67", "Ga3 | 0.00 -2.03 -1.25 | 0.12 0.06 0.00 | 0.04 0.03 | 1.62 1.64", "N4 | 0.00 1.82 -1.71 | 0.03 0.06 -0.07 | 0.06 0.01 | -1.67 -1.68", "N5 | -1.57 -0.91 -1.71 | 0.04 0.03 0.03 | 0.06 0.06 | -1.67 -1.68", "N6 | 1.58 -0.91 -1.71 | 0.07 -0.01 -0.08 | 0.06 0.01 | -1.67 -1.68", "Ga4 | -1.71 -0.98 1.61 | -0.17 -0.10 0.20 | 0.03 -0.03 | 1.64 1.27", "N7 | -1.60 -0.92 3.50 | -0.05 -0.03 0.14 | 0.00 -0.02 | -1.68 -1.67"]}, "curves_in_HSE06": {"columns": "x | Q in u½Å | the cell's energy in eV above its own minimum, of Mn_Ga–Ga_i(+2) | of Mn_Ga–Ga_i(+1). Brackets mark a point that the curve leaves out, as one charge's electrons are changing their state there or before it, and a dash one that wasn't obtained.", "points": ["-0.67 | -4.37 | 2.649 | (3.149)", "-0.53 | -3.41 | 1.441 | (2.099)", "-0.37 | -2.40 | 0.636 | (1.308)", "-0.22 | -1.43 | 0.202 | (0.875)", "0.00 | 0.00 | 0.000 | (0.658)", "0.17 | 1.08 | 0.085 | (0.692)", "0.33 | 2.16 | 0.297 | (0.674)", "0.50 | 3.25 | 0.576 | 0.514", "0.67 | 4.33 | 0.891 | 0.284", "0.83 | 5.41 | 1.246 | 0.083", "1.00 | 6.50 | 1.669 | 0.000", "1.22 | 7.95 | 2.410 | 0.191", "1.39 | 9.04 | 3.132 | 0.621", "1.57 | 10.22 | 4.131 | 1.414", "1.76 | 11.44 | (5.442) | 2.610"]}, "host_crystal": {"primitive_cell_Å": ["3.1839 0.0000 0.0000", "-1.5920 2.7574 0.0000", "0.0000 0.0000 5.1846"], "supercell_matrix": [[3, -1, 1], [-2, -3, 2], [1, -2, -2]], "nearest_image_Å": 12.6, "means_over_directions_in_r²SCAN": {"optical_permittivity": 5.43, "static_permittivity": 9.95, "mean_longitudinal_optical_phonon_meV": 91}, "masses_of_one_band_and_valley_in_HSE06": {"electron": {"density_of_states": 0.2, "harmonic_mean": 0.2}, "hole": {"density_of_states": 1.4, "harmonic_mean": 0.51}}}, "notes_on_the_results": {"notes_with_values_in_HSE06_unless_they_name_another_method": ["In Mn_Ga–Ga_i(+2), Mn has left its site.", "In Mn_Ga–Ga_i(+1), Mn has left its site.", "In HSE06, DD-r²SCAN, HISS and r²SCAN the carrier changes its orbital on the defect between the minima. The curves keep to one orbital, so barriers beyond that change are less sure.", "In HSE06, DD-r²SCAN, HISS and r²SCAN an atom moves by over 0.6 Å, so one straight vibration describes the change only roughly."]}, "run_times": ["HSE06 relaxation and search for lower electronic states in our DFT code, 3 runs (157 atoms): 33 to 39 s each on one H100.", "HSE06 in our DFT code: both charges' relaxations, the points of both curves, and the searches for lower electronic states (157 atoms): 262 s on one H100.", "HSE06 relaxation of the perfect supercell, and band edges in the primitive cell, in our DFT code (156 atoms): 19 s on one H200.", "HSE06 electron–phonon couplings with the band edges in our DFT code (157 atoms): 100 s on one H100.", "DD-r²SCAN in our DFT code: both charges' relaxations, the points of both curves, and the searches for lower electronic states (157 atoms): 348 s on one H100.", "DD-r²SCAN relaxation of the perfect supercell, and band edges in the primitive cell, in our DFT code (156 atoms): 17 s on one H200.", "HISS in our DFT code: both charges' relaxations, the points of both curves, and the searches for lower electronic states (157 atoms): 380 s on one H100.", "HISS relaxation of the perfect supercell, and band edges in the primitive cell, in our DFT code (156 atoms): 28 s on one H200.", "r²SCAN in our DFT code: both charges' relaxations, the points of both curves, and the searches for lower electronic states (157 atoms): 1,372 s on 32 vCPUs (AMD EPYC 9755).", "r²SCAN relaxation of the perfect supercell, and band edges in the primitive cell, in our DFT code (156 atoms): 12 s on one H200."]}